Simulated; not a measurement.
{"formula": "C12H12N4NiO4", "space_group": "Fddd", "property": "altermagnetism and spin splitting", "method": {"name": "r²SCAN+rVV10", "program": "dft", "known_error": "Its classing of a given order agreed with a second analysis for all 137 antiferromagnets in our tests, so it is as sure as the calculated order and structure."}, "notes": ["The remaining notes are on the crystal's structure and ground state.", "Without a U, the gap in r²SCAN+rVV10 of a compound with moments on an open d shell can be several times too narrow.", "r²SCAN+rVV10 can choose the wrong magnetic order, or give one to a crystal that really has none."], "structure": {"origin_choice": 2, "cell": {"a": 5.409, "b": 16.546, "c": 29.26}, "sites": [["Ni", "8a", 0.125, 0.125, 0.125], ["C", "16f", 0.125, 0.5782, 0.125], ["C", "16g", 0.125, 0.125, 0.2918], ["C", "32h", 0.0279, 0.0601, 0.2663], ["C", "32h", 0.034, 0.0626, 0.2194], ["O", "32h", 0.0814, 0.2935, 0.8754], ["N", "16g", 0.125, 0.125, 0.0549], ["N", "16g", 0.125, 0.125, 0.3377], ["H", "32h", 0.0339, 0.262, 0.4495], ["H", "32h", 0.0825, 0.0739, 0.3551], ["H", "32h", 0.045, 0.2573, 0.5335]], "relaxed_in": "r²SCAN+rVV10", "starting_structure": "a measured one from the Crystallography Open Database"}, "values": {"is_altermagnet": false, "largest_spin_moment_within_a_sphere_μB": 1.65}, "ground_state": {"method": "r²SCAN+rVV10", "program": "dft", "energy_above_hull_meV_per_atom": 154, "magnetic_order": "antiferromagnetic"}, "notes_on_the_results": {"notes": ["In the calculated order, spins are opposed in all of the Ni–Ni pairs at 5.41 Å. The real crystal's pattern can be another.", "It isn't an altermagnet, since a translation takes one spin's atoms to the other's, which makes the two spins' bands the same at every k-point. None of the orders that were searched is one."]}}